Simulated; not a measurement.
{"series": "Loss of dmp from MCl2(dmp) as a radical, in the gas", "what_changes": "the central atom, M", "about": "These values are gathered from the members' own records, and the series may have further members that aren't given here. A pair of members is compared in the methods that have both. The methods disagree on it if two put it in opposite orders, each by more than any stated margin, and it's otherwise too close to tell if one is within that margin. Signs are counted likewise. A percentage is null where the mean size is within the margin. Agreement between methods doesn't show that they're right.", "quantities": [{"quantity": "the reaction's enthalpy at 298 K, in kJ/mol", "methods_and_checks": ["Single points, in Gaussian bases, on PBE0-D3(BJ) structures, with shared vibrational and spin–orbit terms. CCSD(T) is in a triple-zeta basis, with MP2's correction to quadruple zeta. A member may never have been made. The check that follows covers only the members that are marked as within it. On 36 measured main-group bond enthalpies (nearly all to H, halogens or alkyls, and none of them to Ga or In), ωB97M-V is off by a mean of 10 kJ/mol (3.1%), and passes the marks that were set beforehand."], "members": [{"member": "BCl2(dmp)", "ωB97M-V": 539.6, "PBE0-D3(BJ)": 513.8, "r²SCAN-D4": 484.1, "ωB97M(2)": 542.8, "CCSD(T)": 534.1}, {"member": "AlCl2(dmp)", "ωB97M-V": 476.2, "PBE0-D3(BJ)": 449.9, "r²SCAN-D4": 434.9, "ωB97M(2)": 474.3, "CCSD(T)": 470.8}, {"member": "GaCl2(dmp)", "ωB97M-V": 408.5, "PBE0-D3(BJ)": 393.2, "r²SCAN-D4": 380.6, "ωB97M(2)": 420.9, "CCSD(T)": 423.3}, {"member": "InCl2(dmp)", "ωB97M-V": 350.0, "PBE0-D3(BJ)": 329.9, "r²SCAN-D4": 316.1, "ωB97M(2)": 357.9, "CCSD(T)": 355.5}], "agreement": {"margin": 4.0, "all methods": {"on_each_member's_sign": {"agree": 4, "disagree": 0}, "on_each_pair's_order": {"agree": 6, "disagree": 0}}, "PBE0-D3(BJ) against ωB97M-V": {"on_each_member's_sign": {"agree": 4, "disagree": 0}, "on_each_pair's_order": {"agree": 6, "disagree": 0}, "mean_difference": -21.9, "mean_absolute_difference_as_percent_of_the_mean_size": 4.9, "mean_absolute_difference_in_changes_between_members_as_percent_of_their_mean_size": 6.1}, "r²SCAN-D4 against ωB97M-V": {"on_each_member's_sign": {"agree": 4, "disagree": 0}, "on_each_pair's_order": {"agree": 6, "disagree": 0}, "mean_difference": -39.6, "mean_absolute_difference_as_percent_of_the_mean_size": 8.9, "mean_absolute_difference_in_changes_between_members_as_percent_of_their_mean_size": 14.2}, "ωB97M(2) against ωB97M-V": {"on_each_member's_sign": {"agree": 4, "disagree": 0}, "on_each_pair's_order": {"agree": 6, "disagree": 0}, "mean_difference": 5.4, "mean_absolute_difference_as_percent_of_the_mean_size": 1.4, "mean_absolute_difference_in_changes_between_members_as_percent_of_their_mean_size": 7.5}, "CCSD(T) against ωB97M-V": {"on_each_member's_sign": {"agree": 4, "disagree": 0}, "on_each_pair's_order": {"agree": 6, "disagree": 0}, "mean_difference": 2.35, "mean_absolute_difference_as_percent_of_the_mean_size": 1.8, "mean_absolute_difference_in_changes_between_members_as_percent_of_their_mean_size": 11.3}}}]}